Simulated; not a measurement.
{"formula": "Ba2RhPtIn4", "space_group": "Amm2", "property": "electric field gradients and quadrupole couplings", "method": {"name": "r²SCAN", "program": "dft", "known_error": "These runs use's own PAW data, which differ from the ground state's."}, "notes": ["The gradients are for atoms at rest. Vzz is the tensor's principal value of largest size. A coupling is the size of eQVzz/h, for the isotope's tabulated quadrupole moment Q (Stone, IAEA, INDC(NDS)-0833, 2021). A site's number counts its element's sites in the structure's order.", "Spin–orbit coupling is left out, which can move the gradients at and beside Pt and In. In our tests it moved some heavy elements' by next to nothing, and Bi's in Bi₂Se₃ by over half.", "We haven't compared a gradient at Pt with measurement, so the known error doesn't cover it."], "structure": {"cell": {"a": 8.042, "b": 4.562, "c": 11.597}, "sites": [["Ba", "2a", 0, 0, 0], ["Ba", "2b", 0.5, 0, 0.0991], ["Rh", "2a", 0, 0, 0.2637], ["Pt", "2b", 0.5, 0, 0.8263], ["In", "4c", 0.1897, 0, 0.7157], ["In", "4c", 0.3029, 0, 0.3805]], "relaxed_in": "r²SCAN", "starting_structure": "a calculated one from the Open Quantum Materials Database"}, "values": {"sites": {"Ba1": {"Vzz_1e21_V_per_m2": 9.71, "asymmetry": 0.49, "isotope": "137Ba", "quadrupole_coupling_size_MHz": 55.4, "highest_NQR_line_MHz": 28.8}, "Ba2": {"Vzz_1e21_V_per_m2": 10.1, "asymmetry": 0.69, "isotope": "137Ba", "quadrupole_coupling_size_MHz": 57.7, "highest_NQR_line_MHz": 31.1}, "Rh": {"Vzz_1e21_V_per_m2": 8.08, "asymmetry": 0.06}, "Pt": {"Vzz_1e21_V_per_m2": 24.4, "asymmetry": 0.12, "Vzz_axis": "along c"}, "In1": {"Vzz_1e21_V_per_m2": 11.5, "asymmetry": 0.33, "isotope": "115In", "quadrupole_coupling_size_MHz": 215, "highest_NQR_line_MHz": 35.5}, "In2": {"Vzz_1e21_V_per_m2": 9.45, "asymmetry": 0.37, "isotope": "115In", "quadrupole_coupling_size_MHz": 176, "highest_NQR_line_MHz": 29.1}}}, "ground_state": {"method": "r²SCAN", "program": "dft", "energy_above_hull_meV_per_atom": 0, "magnetic_order": "none"}, "notes_on_the_results": {"notes": ["By Löwdin's projections in the DFT code, Pt's d orbitals hold 9.12 electrons, and dxy + dx²−y² − (dxz + dyz)/2 − dz² is −0.07, with z along the axis of Vzz. These counts move charge from anions to cations, so they compare only between sites with like neighbours, and to about 0.03 electron. A positive imbalance makes Vzz more positive, but uneven p orbitals, which aren't counted, often outweigh it.", "The gradient at Pt is what is left of large parts that cancel.", "At Ba1, Ba2, Rh, In1 and In2, a coarser mesh of k-points may change the gradient by up to a quarter, or by 0.04 × 10²¹ V/m² where it is small."]}, "run_times": {"this_property": ["r²SCAN single point with electric field gradients (8 atoms, 1,944 k-points): 2.4 min on 4 vCPUs (Intel Xeon).", "r²SCAN single point with electric field gradients on a coarser k-mesh as a check (8 atoms, 864 k-points): 2.6 min on 4 vCPUs (Intel Xeon).", "r²SCAN single point (8 atoms, 480 k-points): 57 s on 4 vCPUs (AMD EPYC).", "Together these used 24 vCPU-minutes."]}}